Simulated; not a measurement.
{"series": "MoCp2Cl2* → Mo(cyclo[CCHCHCHCH])CpCl2* + H* (Cp is cyclopentadienyl, C5H5) on Mo(110)", "what_changes": "the layer that covers the face", "about": "These values are gathered from the members' own records, and the series may have further members that aren't given here. A pair of members is compared in the methods that have both. The methods disagree on it if two put it in opposite orders, each by more than any stated margin, and it's otherwise too close to tell if one is within that margin. Signs are counted likewise. A percentage is null where the mean size is within the margin. Agreement between methods doesn't show that they're right.", "quantities": [{"quantity": "the top above the free molecule, in eV", "methods_and_checks": ["Plane-wave PAW DFT. rev-vdW-DF2 made the structures and vibrations, from starts that learned potentials proposed, and r²SCAN+rVV10, optB88-vdW and RPBE are single points on those structures. optB88-vdW is close kin to rev-vdW-DF2, so their agreement shows little. RPBE has no dispersion, so it binds large fragments too weakly, to the slab and to each other. A star marks what is adsorbed. Energies are electronic, with no zero-point energy unless they say so. PET-MAD ran with D3 dispersion. A covered cell keeps its whole layer, and no barrier to getting through that is counted. Against 15 barriers of small molecules on Ru, Rh, Ir and NiAl, derived from measurements (three are those of functionals that match molecular beams, one of them RPBE), the mean absolute error was 0.41 eV (46% of the mean size) in rev-vdW-DF2, 0.50 (55%) in r²SCAN+rVV10, 0.35 (39%) in optB88-vdW and 0.16 (18%) in RPBE. On average rev-vdW-DF2 put the 7 from the gas 0.56 eV (77%) too low, the 5 splittings on the surface 0.29 eV (31%) too low and the 3 recombinations 0.28 eV (22%) too high. In rev-vdW-DF2, 29 differences between them of over 0.2 eV (0.87 on average) were 58% off, and 86% had the right sign. So rev-vdW-DF2 missed our pass mark (0.2 eV and 25%, with differences under 50% off and 85% right in sign). RPBE met it. Trends between faces are barely tested. No measured case had a halogen, a precursor or a large ligand, or was on Mo or a silicide. That check is of clean faces. Among spectators only two values were checked, water's binding among O on Ru and CO's barrier to burning among O on Rh (with 0.44 of a layer, against the measured 0.5), and the mean absolute error was 0.18 eV (20% of the mean size) in rev-vdW-DF2, 0.33 (37%) in r²SCAN+rVV10, 0.18 (21%) in optB88-vdW and 0.27 (30%) in RPBE. These are too few for a pass."], "members": [{"member": "none", "rev-vdW-DF2": -3.26, "r²SCAN+rVV10": -3.59, "optB88-vdW": -3.06, "RPBE": -0.89}, {"member": "(Cp)*, 3 in the cell, or 1.7 a nm² (Cp is cyclopentadienyl, C5H5)", "note": "Its own record lists doubts.", "rev-vdW-DF2": -2.27, "r²SCAN+rVV10": -2.61, "optB88-vdW": -2.16, "RPBE": 0.44}, {"member": "C2H5*, 6 in the cell, or 3.4 a nm²", "note": "Its own record lists doubts.", "rev-vdW-DF2": -2.34, "r²SCAN+rVV10": -2.58, "optB88-vdW": -2.38, "RPBE": 0.52}, {"member": "CH3*, 10 in the cell, or 5.7 a nm²", "note": "Its own record lists doubts.", "rev-vdW-DF2": -0.84, "r²SCAN+rVV10": -1.15, "optB88-vdW": -0.91, "RPBE": 1.67}, {"member": "Cl*, 12 in the cell, or 6.8 a nm²", "note": "Its own record lists doubts.", "rev-vdW-DF2": -0.75, "r²SCAN+rVV10": -0.98, "optB88-vdW": -0.86, "RPBE": 1.72}, {"member": "CO*, 16 in the cell, or 9.1 a nm²", "note": "Its own record lists doubts.", "rev-vdW-DF2": -2.27, "r²SCAN+rVV10": -2.58, "optB88-vdW": -2.38, "RPBE": 0.83}, {"member": "NH*, 16 in the cell, or 9.1 a nm²", "note": "Its own record lists doubts. ", "r²SCAN+rVV10": -1.64, "optB88-vdW": -0.99, "RPBE": 1.98}, {"member": "H*, 20 in the cell, or 11.4 a nm²", "note": "Its own record lists doubts.", "rev-vdW-DF2": -1.31, "r²SCAN+rVV10": -1.6, "optB88-vdW": -1.28, "RPBE": 0.81}, {"member": "O*, 20 in the cell, or 11.4 a nm²", "note": "Its own record lists doubts. ", "rev-vdW-DF2": -1.26, "r²SCAN+rVV10": -1.59, "optB88-vdW": -1.31, "RPBE": 0.97}, {"member": "Si*, 20 in the cell, or 11.4 a nm²", "note": "Its own record lists doubts.", "rev-vdW-DF2": -0.14, "r²SCAN+rVV10": -0.27, "optB88-vdW": -0.22}, {"member": "Al*, 25 in the cell, or 14.3 a nm²", "note": "Its own record lists doubts.", "rev-vdW-DF2": -1.02, "r²SCAN+rVV10": -1.29, "optB88-vdW": -1.06, "RPBE": 0.56}, {"member": "Zn*, 25 in the cell, or 14.3 a nm²", "note": "Its own record lists doubts.", "rev-vdW-DF2": -0.04, "r²SCAN+rVV10": -0.43, "optB88-vdW": -0.16, "RPBE": 1.59}, {"member": "B*, 42 in the cell, or 24.0 a nm²", "note": "Its own record lists doubts.", "rev-vdW-DF2": -0.53, "r²SCAN+rVV10": -0.57, "optB88-vdW": -0.63, "RPBE": 0.71}]}]}